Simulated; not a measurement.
{"formula": "HgGa2SeS3", "space_group": "P1", "property": "refractive index and optical absorption", "method": {"name": "r²SCAN by independent particles, moved to HSE06's gap, without excitons, local fields, phonons or spin–orbit coupling", "program": "dft", "known_error": "In our tests on 54 crystals with direct gaps over 1.2 eV, it missed the refractive index measured below the gap by 3% on average, while Abbe numbers were about a quarter too high, and absorption near the edge was often only half the measured."}, "notes": ["If p, d or f levels of Hg form a band edge, spin–orbit coupling mixes them, which can shrink the spread between polarisations.", "The onsets share the error of HSE06's gap. In our tests on 150 semiconductors to which it gave 1 to 4 eV, HSE06 missed the measured gap by 0.3 eV on average, and was up to about 1 eV too narrow in ionic ones.", "The remaining notes are on the crystal's structure and ground state.", "The gap in r²SCAN is typically 20 to 30% too narrow, by our tests."], "values": {"refractive_index_at_long_wavelengths": 2.5, "electronic_permittivity": 6.25, "refractive_index_at_589_nm": 2.7, "refractive_index_at_589_nm_by_polarisation": {"at 54° from c": 2.66, "at 36° from c": 2.7, "at 42° from b": 2.75}, "birefringence_at_long_wavelengths": 0.063, "birefringence_at_589_nm": 0.09, "abbe_number": null, "onset_of_direct_absorption_at_1_per_μm_eV": 2.46, "onset_above_band_gap_eV": 0.08, "onset_of_direct_absorption_at_10_per_μm_eV": 3.35, "direct_absorption_at_589_nm_per_μm": 0, "efficiency_of_an_ideal_solar_cell_0.5_μm_thick_by_direct_absorption_percent": 13.0}, "structure": {"cell": {"a": 5.615, "b": 5.678, "c": 6.495, "alpha": 114.86, "beta": 114.82, "gamma": 90.84}, "sites": [["Hg", "1a", 0, 0, 0], ["Ga", "1a", 0.2457, 0.7428, 0.4947], ["Ga", "1a", 0.4991, 0.5069, 0.0026], ["Se", "1a", 0.5983, 0.1395, 0.7122], ["S", "1a", 0.1402, 0.6011, 0.7341], ["S", "1a", 0.401, 0.4105, 0.2703], ["S", "1a", 0.8695, 0.8582, 0.2719]], "relaxed_in": "r²SCAN", "starting_structure": "a calculated one from the Open Quantum Materials Database"}, "ground_state": {"method": "r²SCAN", "program": "dft", "energy_above_hull_meV_per_atom": 3, "magnetic_order": "none"}, "notes_on_the_results": {"notes": ["Every transition is moved up by 0.56 eV, which makes the least direct gap 2.38 eV, as in HSE06. That is also its band gap.", "The transition across r²SCAN's least direct gap, at Γ, is allowed: its Kane energy 2|p|²/m is 2.86 eV, as a mean over polarisations. Another strong transition lies only 0.08 eV higher, and isn't counted.", "Some polarisation reaches 1 per μm at 2.40 eV, and at 2.55 eV all of them do, a spread of 0.15 eV. The first polarisation lies at 20° from a and the last at 55° from c, 89° apart.", "Up to 9 eV, the mean ε₂, smoothed by 0.1 eV, has peaks of 6.6 at 4.0 eV, 7.1 at 4.7 eV and 8.3 at 6.7 eV.", "The mean index rises by 0.2424 from 656 to 486 nm, for an Abbe number of 7.0, which doesn't count, since the crystal absorbs at or near those wavelengths.", "Sunlight (AM1.5G) offers 7.7 mA/cm² above the band gap of 2.38 eV, of which a film 500 nm thick on a mirror, with no reflection at its front, absorbs 6.8. With only the radiative loss of a perfect absorber with that gap, a film's efficiency would be 13.0%."]}, "run_times": {"this_property": ["HSE06 single point with band energies (7 atoms, 4×4×4 k-mesh, bands at 4 k-points): 64 s on 16 vCPUs (Intel Xeon).", "r²SCAN single point with independent-particle optics (7 atoms, 120 k-points, 60-point k-mesh for the optics, 72 bands, k·p interpolation between the k-points): 64 s on 4 vCPUs (Intel Xeon).", "r²SCAN single point with independent-particle optics (7 atoms, 120 k-points, 1 k-point for the optics, 13 empty bands): 35 s on 4 vCPUs (Intel Xeon).", "Together these used 24 vCPU-minutes."]}}